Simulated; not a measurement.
{"formula": "LaNiRhAsP", "space_group": "P4/nmm", "property": "magnetic moments under pressure", "method": {"name": "r²SCAN, from cells of slightly less and more volume with the shape and atoms relaxed, at 0 K", "program": "dft", "known_error": "In our tests of r²SCAN on three strongly magnetic metals, the net moment's fall with pressure was within 12% of the measured one in two of them, but three times too small in YFe₂, and in 29 crystals whose d ln m/d ln V was 1 or more, another meta-GGA found no magnetic order in half, and typically differed by a factor of two in the rest."}, "caution": "Some of these results are doubtful; see the notes after them.", "values": {"log_moment_slope_with_log_volume": 4.66, "hydrostatic_bulk_modulus_GPa": 141}, "structure": {"origin_choice": 2, "cell": {"a": 4.193, "c": 9.564}, "sites": [["La", "2c", 0.25, 0.25, 0.2525], ["Ni", "2c", 0.25, 0.25, 0.6234], ["Rh", "2a", 0.75, 0.25, 0], ["As", "2b", 0.75, 0.25, 0.5], ["P", "2c", 0.25, 0.25, 0.8629]], "relaxed_in": "r²SCAN", "starting_structure": "a calculated one from the Open Quantum Materials Database"}, "ground_state": {"method": "r²SCAN", "program": "dft", "energy_above_hull_meV_per_atom": 86, "magnetic_order": "antiferromagnetic", "kind_of_order_is_decided_in_this_method": false}, "notes_on_the_results": {"notes": ["With 2% less and more volume (steps of 0.02 in ln V), and the shape and atoms relaxed, in the same magnetic order, the pressure changes by +2.94 and −2.70 GPa, which is a bulk modulus of 141 GPa. Each 1% of volume changes a by 0.38% and c by 0.25%.", "The integral of the spin density's size, which is 0.08 μB per atom, changes by −10.58% when squeezed and by +8.06% when stretched, so d ln m/d ln V is 4.66.", "Its elastic constants give a hydrostatic bulk modulus of 133 GPa instead, so the modulus and any slopes are rough.", "The remaining notes are on the crystal's structure and ground state.", "The magnetic order is undecided, since the lowest states are too close to rank with confidence. DFT often gives a metal weak moments that the real one lacks, so this one's may not be real."]}, "run_times": {"this_property": ["r²SCAN relaxation in a fixed cell, 7 runs (20 atoms, 288 k-points, spin-polarised): from 32 s (2 steps) to 94 s (4 steps) on 16 vCPUs (Intel Xeon), summing to 7.7 min."]}}